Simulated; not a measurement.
{"formula": "FrKI2", "space_group": "R-3m", "property": "refractive index and optical absorption", "method": {"name": "r²SCAN+rVV10 by independent particles, moved to HSE06's gap, without excitons, local fields, phonons or spin–orbit coupling", "program": "dft", "known_error": "In our tests on 54 crystals with direct gaps over 1.2 eV, it missed the refractive index measured below the gap by 3% on average, while Abbe numbers were about a quarter too high, and absorption near the edge was often only half the measured."}, "notes": ["The onsets rest on HSE06's gap, which is too narrow in such halides, and leave out excitons, which lower a real edge and so take back part of that error. In our tests on five, that gap lay from 1.5 eV under the measured edge of absorption to 0.3 above it.", "The remaining notes are on the crystal's structure and ground state.", "Nearly all the compounds of Fr from which the hull is built are copies of like elements' compounds, so a missing competing phase is likelier than usual.", "The gap of a halide in r²SCAN+rVV10 is typically 25 to 35% too narrow, by our tests.", "With spin–orbit coupling a gap in r²SCAN+rVV10 is usually too narrow, so it needn't be nearer the real one than the gap without."], "caution": "Some of these results are doubtful; see the notes after them.", "structure": {"cell": {"a": 5.177, "c": 26.215}, "sites": [["Fr", "3a", 0, 0, 0], ["K", "3b", 0, 0, 0.5], ["I", "6c", 0, 0, 0.2393]], "relaxed_in": "r²SCAN+rVV10", "starting_structure": "a guess, made by putting other elements into another crystal's structure, with its cell estimated from like compounds, by learned potentials and a fit to DFT's volumes"}, "values": {"refractive_index_at_long_wavelengths": 1.73, "electronic_permittivity": 3.0, "refractive_index_at_589_nm": 1.77, "refractive_index_at_589_nm_by_polarisation": {"across c": 1.77, "along c": 1.78}, "birefringence_at_long_wavelengths": 0.011, "birefringence_at_589_nm": 0.013, "abbe_number": 27, "onset_of_direct_absorption_at_1_per_μm_eV": 4.68, "onset_above_band_gap_eV": 0.03, "onset_of_direct_absorption_at_10_per_μm_eV": 5.47, "direct_absorption_at_589_nm_per_μm": 0, "efficiency_of_an_ideal_solar_cell_0.5_μm_thick_by_direct_absorption_percent": 0.0}, "ground_state": {"method": "r²SCAN+rVV10", "program": "dft", "energy_above_hull_meV_per_atom": 38, "magnetic_order": "none"}, "notes_on_the_results": {"notes": ["Every transition is moved up by 0.52 eV, which makes the least direct gap 4.65 eV, as in HSE06. That is also its band gap.", "The transition across r²SCAN+rVV10's least direct gap, at Γ, is allowed: its Kane energy 2|p|²/m is 2.89 eV, as a mean over polarisations (0.00 across c and 8.7 along c). Another strong transition lies only 0.03 eV higher, and isn't counted.", "The polarisations' onsets lie close together: their spread, from where one reaches 1 per μm to where all do, is 0.04 eV.", "Up to 12 eV, the mean ε₂, smoothed by 0.1 eV, has peaks of 4.6 at 7.1 eV and 5.6 at 8.6 eV.", "Spin–orbit coupling, which is left out, narrows the least direct gap by 0.36 eV, and may move the onsets by as much."]}, "run_times": {"this_property": ["HSE06 single point (4 atoms, 32 k-points): 7 s on 16 vCPUs (Intel Xeon).", "r²SCAN+rVV10 single point with independent-particle optics, 2 runs (4 atoms, 108 k-points): 34 s (1 k-point for the optics, 15 empty bands) and 5.8 min (34 empty bands, k·p interpolation between the k-points) on 4 vCPUs (Intel Xeon).", "Together these used 27 vCPU-minutes."]}}